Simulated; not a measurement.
{"formula": "CaPbF6", "space_group": "Fm-3m", "property": "point defect", "of": {"defect": "Sb on Pb's site"}, "method": {"name": "HSE06 supercell at one k-point, with the atoms held where r²SCAN left them after a search in PBEsol, and corrected for its size", "program": "VASP 6.6.1, with our DFT code for the band gap and the permittivities, and pydefect 0.10.1 for the correction", "known_error": "Twenty donors' levels were 0.13 eV from measured ones on average, but the eight deeper than 0.1 eV were 0.3 off and the worst 1.2."}, "notes": ["Charges from +1 to −1 were calculated, in a supercell of 48 atoms whose images lie 10.6 Å apart. There, at one mean-value k-point, away from Γ, VASP relaxed nine defect structures with PBEsol, and then, with r²SCAN, the best at each charge that the defect held. A relaxation stops, often at its first step in the second functional, once it is predicted to gain under 4 meV more in the first or 8 meV in the second, and that gain is counted. One that runs out of steps may have up to 50 meV left. The size correction (after Kumagai and Oba) uses a static permittivity of 5.1.", "Only the nearest neighbours are listed, so longer bonds may be left out.", "In such a compound of Pb, HSE06's gap may be too wide as well as too narrow, and the levels' depths err with it.", "The remaining notes are on the crystal's structure and ground state.", "The gap of a halide in r²SCAN is typically 25 to 35% too narrow, by our tests."], "caution": "Some of these results are doubtful; see the notes after them.", "values": {"host_band_gap_eV": 5.99, "stable_charges": [1, 0], "further_charges_may_be_stable": true, "transition_levels": [{"charges": "+1/0", "above_valence_band_eV": 5.31, "below_conduction_band_eV": 0.68}]}, "structure": {"cell": {"a": 8.622}, "sites": [["Ca", "4a", 0, 0, 0], ["Pb", "4b", 0.5, 0.5, 0.5], ["F", "24e", 0.2603, 0, 0]], "relaxed_in": "r²SCAN", "starting_structure": "a calculated one from the Materials Project"}, "ground_state": {"method": "r²SCAN", "program": "our DFT code", "energy_above_hull_meV_per_atom": 8, "magnetic_order": "none"}, "notes_on_the_results": {"notes": ["VASP then ran HSE06 on two of the defect's structures and on the perfect cell, with the atoms held. Those are the states that were stable in r²SCAN or might become so, and the hybrid hasn't tested any other charge. The valence-band top is the perfect cell's highest level, moved by r²SCAN's step from its k-point to the true top, and the gap of 6.0 eV is HSE06's by our DFT code. These values leave out spin–orbit coupling, which widens the ground state's gap by 0.02 eV.", "As the Fermi level rises through the gap, the defect's charge goes from +1 to 0. (+1/0) lies 5.31 eV above the valence-band top and 0.68 eV below the conduction-band bottom. No negative state was found to be stable in the gap (but no starting structure put a second electron into the first one's distortion).", "Counting from the valence-band top, the study from r²SCAN's energies, in the same gap, has (+1/0) at 3.91 eV. That study's energy at a charge of 0 isn't plain r²SCAN's, whose self-interaction tends to spread a carrier. The trapped electron's energy is taken from its orbital, as calculated in the same structure without that carrier. Not all of that study's levels are settled.", "At a charge of +1, it has 6 F at 1.90 Å, where Pb had 6 F at 2.07 Å. At a charge of 0, with one unpaired electron and 44% of the atoms' spin on one Pb, it has 6 F at 1.89 Å, where Pb had 6 F at 2.07 Å.", "With self-interaction taken out, the study in r²SCAN traps an electron 2.08 eV from the conduction-band bottom, at a charge of 0. Methods can differ by half an eV or more on such a carrier, even on one structure.", "Another form of this crystal is 4 meV per atom lower, so this one may be unstable to a distortion that this supercell can't hold."]}, "run_times": {"this_property": ["Our DFT code, HSE06 single point with band energies (8 atoms, 3×3×3 k-mesh, bands at 2 k-points): 14 s on 16 vCPUs (AMD EPYC).", "Our DFT code, r²SCAN single point with band energies (8 atoms, 5×5×5 k-mesh, bands at 4 k-points): 5 s on 4 vCPUs (AMD EPYC).", "Our DFT code, r²SCAN DFPT Γ-point phonons, permittivity and Born charges with their ground state (8 atoms, 4×4×4 k-mesh, further k-points of its own for the field's response): 27 s on 4 vCPUs (AMD EPYC).", "pydefect, finite-size charge corrections, 16 runs: 2 s each on 4 vCPUs, summing to 32 s.", "Its runs, timed or not, include those on the perfect crystal, and the semilocal search for the defect's structures."]}}